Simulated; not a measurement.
{"formula": "Y2Pd5Cu5", "space_group": "Pmmm", "property": "relaxed structure and formation energy", "method": {"name": "r²SCAN", "program": "dft", "known_error": "On alloys and other crystals with few anions or none in our tests, it missed measured formation enthalpies by 0.05 eV per atom and volumes by 1.5% on average. Its competing phases and elements may have used any of our builds. Put on one zero, their energies agreed within 0.13 meV per atom in nine of ten, but about one magnetic run in fifty ended in another state."}, "notes": ["A learned potential took the relaxation's first steps, and DFT finished it. No distortion of lower symmetry was looked for, except any that an order of spins or orbitals brings, so the crystal may be unstable against one.", "The hull is built from a list of measured and predicted phases of these elements, in the same method. Most of those were relaxed by a learned potential and then loosely by DFT, which in a few left the potential's cell as it was.", "In our tests the cohesive energies of 22 transition metals missed by 0.4 eV per atom on average, and a compound carries its elements' errors in proportion.", "The states at the Fermi level are averaged over about 0.1 eV.", "A label such as Y1 counts that element's sites, in the structure's order.", "The formation energy is relative to hcp Y (ferromagnetic in r²SCAN, unlike the real metal; the moments lower that metal by about 40 meV per Y atom), fcc Pd (ferromagnetic in r²SCAN, unlike the real metal; the moments lower that metal by about 10 meV per Pd atom) and fcc Cu."], "caution": "Some of these results are doubtful; see the notes after them.", "values": {"formation_energy_eV_per_atom": -0.5, "energy_above_hull_meV_per_atom": 38, "cohesive_energy_eV_per_atom": 4.52, "band_gap_eV": 0.0, "states_at_fermi_level_per_eV_per_atom": 0.27, "unenhanced_sommerfeld_coefficient_mJ_per_K2_per_mol_of_atoms": 0.63, "density_g_per_cm3": 8.86, "volume_Å3_per_atom": 16.05, "magnetic_order": "none", "dimensions_of_bonding": 3, "is_polar": false, "nearest_neighbours_Å": {"Cu–Cu": 2.5, "Pd–Cu": 2.59, "Y–Pd": 2.87}, "neighbours": {"Y1": "6 Pd (2 at 2.87 and 4 at 2.90 Å) and 12 Cu at 3.30 Å", "Y2": "10 Pd (4 at 2.96, 2 at 2.99 and 4 at 3.30 Å) and 8 Cu at 3.39 Å", "Pd1": "4 Cu at 2.61 Å, 4 Pd at 2.68 Å and 4 Y at 3.30 Å [distorted icosahedron]", "Pd2": "4 Cu at 2.59 Å, 5 Pd (2 at 2.68, 2 at 2.87 and 1 at 3.17 Å) and 3 Y (1 at 2.87 and 2 at 2.96 Å)", "Pd3": "6 Cu (4 at 2.59 and 2 at 2.61 Å), 3 Pd (2 at 2.87 and 1 at 2.94 Å) and 3 Y (2 at 2.90 and 1 at 2.99 Å)", "Cu1": "4 Cu at 2.50 Å, 4 Pd at 2.61 Å and 4 Y at 3.30 Å [distorted icosahedron]", "Cu2": "3 Cu at 2.50 Å, 5 Pd (4 at 2.59 and 1 at 2.61 Å) and 4 Y (2 at 3.30 and 2 at 3.39 Å) [distorted icosahedron]"}, "lowest_mixture_of_other_formulas": [{"formula": "Y2Pd5Cu", "space_group": "Pbam", "share_of_atoms": 0.667, "formation_energy_eV_per_atom": -0.807, "structure_is_by_analogy": true}, {"formula": "Cu", "share_of_atoms": 0.333}], "energy_above_that_mixture_meV_per_atom": 38}, "structure": {"cell": {"a": 4.319, "b": 4.999, "c": 8.917}, "sites": [["Y", "1a", 0, 0, 0], ["Y", "1g", 0, 0.5, 0.5], ["Pd", "1d", 0.5, 0, 0.5], ["Pd", "2q", 0, 0, 0.3224], ["Pd", "2r", 0, 0.5, 0.1651], ["Cu", "1f", 0.5, 0.5, 0], ["Cu", "4v", 0.5, 0.2498, 0.2425]], "relaxed_in": "r²SCAN", "before_relaxation": {"source": "a calculated one from the Alexandria database", "space_group": "Pmmm", "cell": {"a": 4.383, "b": 5.044, "c": 9.007}, "sites": [["Y", "1a", 0, 0, 0], ["Y", "1g", 0, 0.5, 0.5], ["Pd", "1d", 0.5, 0, 0.5], ["Pd", "2q", 0, 0, 0.3232], ["Pd", "2r", 0, 0.5, 0.1649], ["Cu", "1f", 0.5, 0.5, 0], ["Cu", "4v", 0.5, 0.2502, 0.2432]]}}, "notes_on_the_results": {"notes": ["Learned potentials relaxed some other structures of this formula and put them higher, and DFT didn't calculate them, so one may still be lower.", "The relaxed crystal is itself among the listed phases, one from Alexandria.", "No lower state came from starting with parallel spins."]}, "run_times": {"relaxation_and_ground_state": ["The learned potential PET-MAD, first guess at the structure, which DFT may not use (12 atoms): 12 s on 4 vCPUs (Intel Xeon).", "r²SCAN single point, 5 runs (12 atoms): from 10 s (48 k-points, spin-polarised) to 2.5 min (448 k-points) on 4 vCPUs, summing to 3.8 min.", "r²SCAN relaxation (12 atoms, 210 k-points, 5 steps): 30 s on 4 vCPUs (Intel Xeon 6975P-C).", "r²SCAN single point with band energies (12 atoms, 252 k-points, bands at 228 k-points): 16 s on 16 vCPUs (Intel Xeon).", "Together these used 22 vCPU-minutes."]}}